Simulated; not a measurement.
{"series": "A molecule breaks one of its bonds on a bare surface (the surface: bare monoclinic ZrO₂(001))", "what_changes": "the etchant", "about": "These values are gathered from the members' own records, and the series may have further members that aren't given here. A pair of members is compared in the methods that have both. The methods disagree on it if two put it in opposite orders, each by more than any stated margin, and it's otherwise too close to tell if one is within that margin. Signs are counted likewise. A percentage is null where the mean size is within the margin. Agreement between methods doesn't show that they're right.", "quantities": [{"quantity": "the barrier from the lowest earlier minimum on the surface to the saddle, in eV", "methods_and_checks": ["Plane-wave PAW DFT on slabs in VASP 6.6.1, with no zero-point terms. A learned potential proposed the structures, r²SCAN+rVV10 converged them, and any other method is a single point on those. This sort of step hasn't been checked against measurements. Where 17 saddles from the same search were set against experiments, mostly for small molecules on silicon and metals, r²SCAN+rVV10's energy from the gas was off by 0.38 eV on average (70% of their mean size), and too low in 16. These checks, and any counts of repeated searches, are from calculations in our DFT code, another code. The quickest 26 of 28 steps that were searched afresh in both codes had the same sort of outcome, though in one a search found only a part of the path. Their r²SCAN+rVV10 barriers and other energies differed by a mean 0.018 eV (under 2%), and by at most 0.05 eV but for two reaction energies (0.13 and 0.28 eV), whose searches probably found different products. The other 2 weren't compared. RPBE has no dispersion term, so can put a state that dispersion binds, as it does a large adsorbed molecule, far too high. The methods' agreement is therefore also counted without it."], "members": [{"member": "CF₄", "r²SCAN+rVV10": 1.53, "HSE06-D3(BJ)": 1.9, "rev-vdW-DF2": 1.42, "RPBE": 1.84}, {"member": "CH₃F", "note": "Its own record lists a doubt. By intermediate 1, before the gas splits, the slab's own bonds have changed (Zr87–O92 formed, and Zr85–O92 parted). That is one of the two moves that lead to a lower form of the slab, though in r²SCAN+rVV10 it costs 0.1 to 0.2 eV by itself. The highest saddle comes before the splitting's own, which lies at -0.51 eV in r²SCAN+rVV10. The barrier counts from after the slab's change. At saddle 2 O92–C97 is 2.12 Å and the angle O92–C97–F101 is 172°, so O92 attacks from behind the bond. ", "r²SCAN+rVV10": 0.59, "HSE06-D3(BJ)": 0.75, "rev-vdW-DF2": 0.6, "RPBE": 0.94}, {"member": "Cl₂", "note": "A path with no barrier was found. At the path's end the molecule's bond is only stretched, by 27%. Its full parting wasn't followed, and may have a barrier, and a much lower product."}], "agreement": {"margin": 0.03, "all methods but RPBE": {"on_each_member's_sign": {"agree": 2, "disagree": 0}, "on_each_pair's_order": {"agree": 1, "disagree": 0}}, "all methods": {"on_each_member's_sign": {"agree": 2, "disagree": 0}, "on_each_pair's_order": {"agree": 1, "disagree": 0}}, "HSE06-D3(BJ) against r²SCAN+rVV10": {"on_each_member's_sign": {"agree": 2, "disagree": 0}, "on_each_pair's_order": {"agree": 1, "disagree": 0}, "mean_difference": 0.265, "mean_absolute_difference_as_percent_of_the_mean_size": 25.0, "mean_absolute_difference_in_changes_between_members_as_percent_of_their_mean_size": 22.3}, "rev-vdW-DF2 against r²SCAN+rVV10": {"on_each_member's_sign": {"agree": 2, "disagree": 0}, "on_each_pair's_order": {"agree": 1, "disagree": 0}, "mean_difference": -0.05, "mean_absolute_difference_as_percent_of_the_mean_size": 5.7, "mean_absolute_difference_in_changes_between_members_as_percent_of_their_mean_size": 12.8}, "RPBE against r²SCAN+rVV10": {"on_each_member's_sign": {"agree": 2, "disagree": 0}, "on_each_pair's_order": {"agree": 1, "disagree": 0}, "mean_difference": 0.33, "mean_absolute_difference_as_percent_of_the_mean_size": 31.1, "mean_absolute_difference_in_changes_between_members_as_percent_of_their_mean_size": 4.3}}}, {"quantity": "the largest rise on the whole way from the reactants to the products, any desorption included, in eV", "methods_and_checks": ["Plane-wave PAW DFT on slabs in VASP 6.6.1, with no zero-point terms. A learned potential proposed the structures, r²SCAN+rVV10 converged them, and any other method is a single point on those. This sort of step hasn't been checked against measurements. Where 17 saddles from the same search were set against experiments, mostly for small molecules on silicon and metals, r²SCAN+rVV10's energy from the gas was off by 0.38 eV on average (70% of their mean size), and too low in 16. These checks, and any counts of repeated searches, are from calculations in our DFT code, another code. The quickest 26 of 28 steps that were searched afresh in both codes had the same sort of outcome, though in one a search found only a part of the path. Their r²SCAN+rVV10 barriers and other energies differed by a mean 0.018 eV (under 2%), and by at most 0.05 eV but for two reaction energies (0.13 and 0.28 eV), whose searches probably found different products. The other 2 weren't compared. RPBE has no dispersion term, so can put a state that dispersion binds, as it does a large adsorbed molecule, far too high. The methods' agreement is therefore also counted without it."], "members": [{"member": "CF₄", "r²SCAN+rVV10": 1.53, "HSE06-D3(BJ)": 1.9, "rev-vdW-DF2": 1.42, "RPBE": 2.12}, {"member": "CH₃F", "note": "Its own record lists a doubt. By intermediate 1, before the gas splits, the slab's own bonds have changed (Zr87–O92 formed, and Zr85–O92 parted). That is one of the two moves that lead to a lower form of the slab, though in r²SCAN+rVV10 it costs 0.1 to 0.2 eV by itself. The highest saddle comes before the splitting's own, which lies at -0.51 eV in r²SCAN+rVV10. At saddle 2 O92–C97 is 2.12 Å and the angle O92–C97–F101 is 172°, so O92 attacks from behind the bond. ", "r²SCAN+rVV10": 0.59, "HSE06-D3(BJ)": 0.75, "rev-vdW-DF2": 0.6, "RPBE": 0.94}, {"member": "Cl₂", "note": "A path with no barrier was found. The rise from the adsorbed complex is unknown. At the path's end the molecule's bond is only stretched, by 27%. Its full parting wasn't followed, and may have a barrier, and a much lower product."}], "agreement": {"margin": 0.03, "all methods but RPBE": {"on_each_member's_sign": {"agree": 2, "disagree": 0}, "on_each_pair's_order": {"agree": 1, "disagree": 0}}, "all methods": {"on_each_member's_sign": {"agree": 2, "disagree": 0}, "on_each_pair's_order": {"agree": 1, "disagree": 0}}, "HSE06-D3(BJ) against r²SCAN+rVV10": {"on_each_member's_sign": {"agree": 2, "disagree": 0}, "on_each_pair's_order": {"agree": 1, "disagree": 0}, "mean_difference": 0.265, "mean_absolute_difference_as_percent_of_the_mean_size": 25.0, "mean_absolute_difference_in_changes_between_members_as_percent_of_their_mean_size": 22.3}, "rev-vdW-DF2 against r²SCAN+rVV10": {"on_each_member's_sign": {"agree": 2, "disagree": 0}, "on_each_pair's_order": {"agree": 1, "disagree": 0}, "mean_difference": -0.05, "mean_absolute_difference_as_percent_of_the_mean_size": 5.7, "mean_absolute_difference_in_changes_between_members_as_percent_of_their_mean_size": 12.8}, "RPBE against r²SCAN+rVV10": {"on_each_member's_sign": {"agree": 2, "disagree": 0}, "on_each_pair's_order": {"agree": 1, "disagree": 0}, "mean_difference": 0.47, "mean_absolute_difference_as_percent_of_the_mean_size": 44.3, "mean_absolute_difference_in_changes_between_members_as_percent_of_their_mean_size": 25.5}}}, {"quantity": "the saddle's energy from the gas, in eV", "methods_and_checks": ["Plane-wave PAW DFT on slabs in VASP 6.6.1, with no zero-point terms. A learned potential proposed the structures, r²SCAN+rVV10 converged them, and any other method is a single point on those. This sort of step hasn't been checked against measurements. Where 17 saddles from the same search were set against experiments, mostly for small molecules on silicon and metals, r²SCAN+rVV10's energy from the gas was off by 0.38 eV on average (70% of their mean size), and too low in 16. These checks, and any counts of repeated searches, are from calculations in our DFT code, another code. The quickest 26 of 28 steps that were searched afresh in both codes had the same sort of outcome, though in one a search found only a part of the path. Their r²SCAN+rVV10 barriers and other energies differed by a mean 0.018 eV (under 2%), and by at most 0.05 eV but for two reaction energies (0.13 and 0.28 eV), whose searches probably found different products. The other 2 weren't compared. RPBE has no dispersion term, so can put a state that dispersion binds, as it does a large adsorbed molecule, far too high. The methods' agreement is therefore also counted without it."], "members": [{"member": "CF₄", "r²SCAN+rVV10": 1.16, "HSE06-D3(BJ)": 1.65, "rev-vdW-DF2": 1.2, "RPBE": 2.12}, {"member": "CH₃F", "note": "Its own record lists a doubt. Its saddle is very loose, or another motion's. By intermediate 1, before the gas splits, the slab's own bonds have changed (Zr87–O92 formed, and Zr85–O92 parted). That is one of the two moves that lead to a lower form of the slab, though in r²SCAN+rVV10 it costs 0.1 to 0.2 eV by itself. The highest saddle comes before the splitting's own, which lies at -0.51 eV in r²SCAN+rVV10. At saddle 2 O92–C97 is 2.12 Å and the angle O92–C97–F101 is 172°, so O92 attacks from behind the bond. ", "r²SCAN+rVV10": -0.45, "HSE06-D3(BJ)": -0.38, "rev-vdW-DF2": -0.31, "RPBE": 0.59}, {"member": "Cl₂", "note": "A path with no barrier was found. At the path's end the molecule's bond is only stretched, by 27%. Its full parting wasn't followed, and may have a barrier, and a much lower product."}], "agreement": {"margin": 0.03, "all methods but RPBE": {"on_each_member's_sign": {"agree": 2, "disagree": 0}, "on_each_pair's_order": {"agree": 1, "disagree": 0}}, "all methods": {"on_each_member's_sign": {"agree": 1, "disagree": 1}, "on_each_pair's_order": {"agree": 1, "disagree": 0}}, "HSE06-D3(BJ) against r²SCAN+rVV10": {"on_each_member's_sign": {"agree": 2, "disagree": 0}, "on_each_pair's_order": {"agree": 1, "disagree": 0}, "mean_difference": 0.28, "mean_absolute_difference_as_percent_of_the_mean_size": 34.8, "mean_absolute_difference_in_changes_between_members_as_percent_of_their_mean_size": 26.1}, "rev-vdW-DF2 against r²SCAN+rVV10": {"on_each_member's_sign": {"agree": 2, "disagree": 0}, "on_each_pair's_order": {"agree": 1, "disagree": 0}, "mean_difference": 0.09, "mean_absolute_difference_as_percent_of_the_mean_size": 11.2, "mean_absolute_difference_in_changes_between_members_as_percent_of_their_mean_size": 6.2}, "RPBE against r²SCAN+rVV10": {"on_each_member's_sign": {"agree": 1, "disagree": 1}, "on_each_pair's_order": {"agree": 1, "disagree": 0}, "mean_difference": 1.0, "mean_absolute_difference_as_percent_of_the_mean_size": 124.2, "mean_absolute_difference_in_changes_between_members_as_percent_of_their_mean_size": 5.0}}}, {"quantity": "the adsorption energy, in eV", "methods_and_checks": ["Plane-wave PAW DFT on slabs in VASP 6.6.1, with no zero-point terms. A learned potential proposed the structures, r²SCAN+rVV10 converged them, and any other method is a single point on those. This sort of step hasn't been checked against measurements. Where 17 saddles from the same search were set against experiments, mostly for small molecules on silicon and metals, r²SCAN+rVV10's energy from the gas was off by 0.38 eV on average (70% of their mean size), and too low in 16. These checks, and any counts of repeated searches, are from calculations in our DFT code, another code. The quickest 26 of 28 steps that were searched afresh in both codes had the same sort of outcome, though in one a search found only a part of the path. Their r²SCAN+rVV10 barriers and other energies differed by a mean 0.018 eV (under 2%), and by at most 0.05 eV but for two reaction energies (0.13 and 0.28 eV), whose searches probably found different products. The other 2 weren't compared. RPBE has no dispersion term, so can put a state that dispersion binds, as it does a large adsorbed molecule, far too high. The methods' agreement is therefore also counted without it."], "members": [{"member": "CF₄", "r²SCAN+rVV10": -0.37, "HSE06-D3(BJ)": -0.25, "rev-vdW-DF2": -0.23, "RPBE": 0.28}, {"member": "CH₃F", "note": "Its own record lists a doubt. In intermediate 1 the slab's own bonds have already changed (Zr87–O92 formed, and Zr85–O92 parted), so this value includes that change. The lowest state found without it lies at -0.88 eV in r²SCAN+rVV10, against -1.09 eV.", "r²SCAN+rVV10": -1.09, "HSE06-D3(BJ)": -1.15, "rev-vdW-DF2": -0.92, "RPBE": -0.35}, {"member": "Cl₂", "note": "At the path's end the molecule's bond is only stretched, by 27%. Its full parting wasn't followed, and may have a barrier, and a much lower product.", "r²SCAN+rVV10": -0.77, "HSE06-D3(BJ)": -0.69, "rev-vdW-DF2": -0.71, "RPBE": -0.09}], "agreement": {"margin": 0.03, "all methods but RPBE": {"on_each_member's_sign": {"agree": 3, "disagree": 0}, "on_each_pair's_order": {"agree": 3, "disagree": 0}}, "all methods": {"on_each_member's_sign": {"agree": 2, "disagree": 1}, "on_each_pair's_order": {"agree": 3, "disagree": 0}}, "HSE06-D3(BJ) against r²SCAN+rVV10": {"on_each_member's_sign": {"agree": 3, "disagree": 0}, "on_each_pair's_order": {"agree": 3, "disagree": 0}, "mean_difference": 0.0467, "mean_absolute_difference_as_percent_of_the_mean_size": 11.7, "mean_absolute_difference_in_changes_between_members_as_percent_of_their_mean_size": 25.0}, "rev-vdW-DF2 against r²SCAN+rVV10": {"on_each_member's_sign": {"agree": 3, "disagree": 0}, "on_each_pair's_order": {"agree": 3, "disagree": 0}, "mean_difference": 0.123, "mean_absolute_difference_as_percent_of_the_mean_size": 16.6, "mean_absolute_difference_in_changes_between_members_as_percent_of_their_mean_size": 15.3}, "RPBE against r²SCAN+rVV10": {"on_each_member's_sign": {"agree": 2, "disagree": 1}, "on_each_pair's_order": {"agree": 3, "disagree": 0}, "mean_difference": 0.69, "mean_absolute_difference_as_percent_of_the_mean_size": 92.8, "mean_absolute_difference_in_changes_between_members_as_percent_of_their_mean_size": 12.5}}}, {"quantity": "the reaction energy, in eV", "methods_and_checks": ["Plane-wave PAW DFT on slabs in VASP 6.6.1, with no zero-point terms. A learned potential proposed the structures, r²SCAN+rVV10 converged them, and any other method is a single point on those. This sort of step hasn't been checked against measurements. Where 17 saddles from the same search were set against experiments, mostly for small molecules on silicon and metals, r²SCAN+rVV10's energy from the gas was off by 0.38 eV on average (70% of their mean size), and too low in 16. These checks, and any counts of repeated searches, are from calculations in our DFT code, another code. The quickest 26 of 28 steps that were searched afresh in both codes had the same sort of outcome, though in one a search found only a part of the path. Their r²SCAN+rVV10 barriers and other energies differed by a mean 0.018 eV (under 2%), and by at most 0.05 eV but for two reaction energies (0.13 and 0.28 eV), whose searches probably found different products. The other 2 weren't compared. RPBE has no dispersion term, so can put a state that dispersion binds, as it does a large adsorbed molecule, far too high. The methods' agreement is therefore also counted without it. A member's note names its product. In a plain one just one of the gas's bonds has parted, no halogen has taken the site of one of the surface's anions, and no two of those have bonded. A product that has reacted further can lie far lower, and so doesn't compare with plain ones."], "members": [{"member": "CF₄", "note": "Its path ends as CF₃ (on 1 O and 1 Zr) + F (on 2 Zr). It's to the lowest product found, which is at another bond or site than the path. The path's own is -3.19 eV in r²SCAN+rVV10. The lowest product also has O68–Zr85 and Zr82–O93 formed, and Zr81–O93 parted, which its energy includes. The lowest product found with no other bond of the gas parted is another form of CF₃ (on 1 O and 1 Zr) + F (on 2 Zr).", "r²SCAN+rVV10": -3.39, "HSE06-D3(BJ)": -3.21, "rev-vdW-DF2": -3.0, "RPBE": -1.84}, {"member": "CH₃F", "note": "Its own record lists a doubt. Its path ends as CH₃ (on 1 O) + F (on 2 Zr), with the surface's Zr87–O92 formed, and Zr85–O92 parted. It's to the lowest product found, which is at another bond or site than the path. The path's own is -2.90 eV in r²SCAN+rVV10. The lowest product also has Zr86–O89 formed, and Zr88–O89 parted, which its energy includes. The lowest product found with no other bond of the gas parted is another form of CH₃ (on 1 O) + F (on 2 Zr).", "r²SCAN+rVV10": -3.02, "HSE06-D3(BJ)": -3.1, "rev-vdW-DF2": -2.74, "RPBE": -1.97}, {"member": "Cl₂", "note": "At the path's end the molecule's bond is only stretched, by 27%. Its full parting wasn't followed, and may have a barrier, and a much lower product. Its path ends as Cl (on 1 O and 2 Zr) + Cl (on 1 Zr). It's to the lowest product found, which is at another bond or site than the path. The path's own is -1.09 eV in r²SCAN+rVV10. The lowest product also has Zr87–O92 formed, and Zr85–O92 parted, which its energy includes. The lowest product found is Cl (on 1 O and 1 Zr) + Cl (on 2 Zr).", "r²SCAN+rVV10": -2.29, "HSE06-D3(BJ)": -2.45, "rev-vdW-DF2": -1.93, "RPBE": -0.9}], "agreement": {"margin": 0.03, "all methods but RPBE": {"on_each_member's_sign": {"agree": 3, "disagree": 0}, "on_each_pair's_order": {"agree": 3, "disagree": 0}}, "all methods": {"on_each_member's_sign": {"agree": 3, "disagree": 0}, "on_each_pair's_order": {"agree": 2, "disagree": 1}}, "HSE06-D3(BJ) against r²SCAN+rVV10": {"on_each_member's_sign": {"agree": 3, "disagree": 0}, "on_each_pair's_order": {"agree": 3, "disagree": 0}, "mean_difference": -0.02, "mean_absolute_difference_as_percent_of_the_mean_size": 4.8, "mean_absolute_difference_in_changes_between_members_as_percent_of_their_mean_size": 30.9}, "rev-vdW-DF2 against r²SCAN+rVV10": {"on_each_member's_sign": {"agree": 3, "disagree": 0}, "on_each_pair's_order": {"agree": 3, "disagree": 0}, "mean_difference": 0.343, "mean_absolute_difference_as_percent_of_the_mean_size": 11.8, "mean_absolute_difference_in_changes_between_members_as_percent_of_their_mean_size": 10.0}, "RPBE against r²SCAN+rVV10": {"on_each_member's_sign": {"agree": 3, "disagree": 0}, "on_each_pair's_order": {"agree": 2, "disagree": 1}, "mean_difference": 1.33, "mean_absolute_difference_as_percent_of_the_mean_size": 45.9, "mean_absolute_difference_in_changes_between_members_as_percent_of_their_mean_size": 45.5}}}]}